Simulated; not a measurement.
{"formula": "Al5P3S3", "space_group": "Pmm2", "property": "band gap", "method": {"name": "HSE06, without phonons or spin–orbit coupling, but for the values that name the coupling", "program": "dft", "known_error": "In our tests on 150 semiconductors to which it gave 1 to 4 eV, HSE06 missed the measured gap by 0.3 eV on average, and was up to about 1 eV too narrow in ionic ones."}, "notes": ["Coordinates of k are in the reciprocal axes of the conventional cell."], "structure": {"cell": {"a": 3.793, "b": 11.369, "c": 5.44}, "sites": [["Al", "1a", 0, 0, 0], ["Al", "2g", 0, 0.3432, 0.0155], ["Al", "2h", 0.5, 0.171, 0.5041], ["P", "1c", 0.5, 0, 0.2571], ["P", "2g", 0, 0.1739, 0.7588], ["S", "1b", 0, 0.5, 0.7837], ["S", "2h", 0.5, 0.336, 0.2645]], "relaxed_in": "r²SCAN", "starting_structure": "a calculated one from the Alexandria database"}, "values": {"band_gap_eV": 2.51, "gap_type": "indirect, but nearly direct", "valence_top_at": "Γ", "conduction_bottom_at": "zone-boundary point k = (0.5, 0.5, 0)", "least_direct_gap_eV": 2.52, "least_direct_gap_at": "Γ", "band_gap_with_spin_orbit_eV": 2.51}, "ground_state": {"method": "r²SCAN", "program": "dft", "energy_above_hull_meV_per_atom": 11, "band_gap_eV": 1.99, "magnetic_order": "none"}, "notes_on_the_results": {"notes": ["Spin–orbit coupling doesn't change the gap in r²SCAN on this structure, and so is taken not to change HSE06's."]}, "run_times": {"this_property": ["HSE06 single point with band energies (11 atoms, 36 k-points, bands at 5 k-points): 14 s on 16 vCPUs (AMD EPYC).", "r²SCAN+SOC single point with band energies (11 atoms, 40 k-points, with a search for the band edges over many further k-points): 23 s on 16 vCPUs (AMD EPYC).", "Together these used 9.9 vCPU-minutes.", "Of these, the runs added for a study of the band edges with spin–orbit coupling (methods run: r²SCAN+SOC) used 6.1 vCPU-minutes.", "A calculation may also rest on runs that weren't added for it."]}}